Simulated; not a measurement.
{"formula": "BaNi2F6", "space_group": "P-31m", "property": "magnetic ground state among collinear orders", "method": {"name": "r²SCAN+U (U = 2.4 eV on Ni)", "program": "dft", "known_error": "On oxides and halides with a U in our tests, it told rightly whether a magnet has a net moment or is an antiferromagnet in 158 of 184, missed measured ordered moments by 0.3 μB on average, and gave an order to 10 of 11 that really have none. Its competing phases and elements may have used one too. Put on one zero, their energies agreed within 0.13 meV per atom in nine of ten, but about one magnetic run in fifty ended in another state."}, "notes": ["The moments are spins alone, and a site's is that within a sphere whose radius is about 0.4 of its atom's shortest bond.", "In our tests on five chlorides and bromides, the gap in r²SCAN with a U was up to 1.5 eV too narrow. We have tested no fluoride, whose gap may be several eV too narrow."], "caution": "Some of these results are doubtful; see the notes after them.", "values": {"magnetic_order": "ferromagnetic", "kind_of_order_is_decided_in_this_method": false, "net_moment_μB_per_formula_unit": 4.0, "magnetisation_T": 0.34, "site_moments_μB": {"Ni": 1.75, "F": 0.06}, "list_of_orders": [{"order": "spins opposed in none of the Ni–Ni pairs at 3.06 Å and all at 5.61 Å", "energy_meV_per_magnetic_atom": 0.0}, {"order": "parallel spins", "energy_meV_per_magnetic_atom": 0}, {"order": "spins opposed in 1/3 of the Ni–Ni pairs at 3.06 Å and none at 5.61 Å", "energy_meV_per_magnetic_atom": 0.1}, {"order": "spins opposed in 1/3 of the Ni–Ni pairs at 3.06 Å and all at 5.61 Å", "energy_meV_per_magnetic_atom": 0.2}, {"order": "spins opposed in all of the Ni–Ni pairs at 3.06 Å and none at 5.61 Å", "energy_meV_per_magnetic_atom": 0.6}]}, "structure": {"cell": {"a": 5.306, "c": 5.609}, "sites": [["Ba", "1a", 0, 0, 0], ["Ni", "2d", "1/3", "2/3", 0.5], ["F", "6k", 0.3744, 0, 0.2998]], "relaxed_in": "r²SCAN+U (U = 2.4 eV on Ni)", "starting_structure": "a calculated one from the Alexandria database"}, "ground_state": {"method": "r²SCAN+U", "program": "dft", "energy_above_hull_meV_per_atom": 28}, "notes_on_the_results": {"notes": ["By their coarse meshes of k-points, the list's energies can be several meV off.", "The lowest orders that were compared lie within 1 meV per magnetic atom of each other, so in this method the crystal would order only below about 10 K, if at all, unless other pairs of spins couple more strongly.", "The magnetic order is undecided, since the lowest states are too close to rank with confidence. One of them has opposed spins and no net moment, and the values are for another.", "This is the lowest state found from nine collinear starts. The list's distances and energies, per Ni, are from rougher runs with fewer k-points, on the structure relaxed from parallel spins. With the full k-points, and relaxed only where that promised a gain, the best other state lies within 0.1 meV per Ni of it. The gap depends on the order: in r²SCAN+U and on the same k-points, another state, with opposed spins and no net moment, has a gap that is 0.09 eV wider. In the rougher runs, an opposed order at +0.6 meV per Ni has a gap in r²SCAN+U that is 0.26 eV wider than parallel spins'. The list leaves out further states, from +0.3 up."]}}